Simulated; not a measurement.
{"formula": "Cd3UO6", "space_group": "R-3", "property": "relaxed structure and formation energy", "method": {"name": "r²SCAN", "program": "dft", "known_error": "On compounds of Pa to Cm in our tests, with or without rVV10, it missed over 50 measured formation enthalpies by 0.07 to 0.08 eV per atom and 147 volumes by 2.2% on average. Its competing phases and elements may have used any of our builds. Put on one zero, their energies agreed within 0.13 meV per atom in nine of ten, but about one magnetic run in fifty ended in another state."}, "notes": ["A learned potential took the relaxation's first steps, and DFT finished it. No distortion of lower symmetry was looked for, except any that an order of spins or orbitals brings, so the crystal may be unstable against one.", "The values with spin–orbit coupling rest on a further run, with no atom moved. All the others leave it out. With Pa to Cm we haven't tested the coupling's effect on the formation energy against measurement, and it can differ much between functionals and between programs.", "The hull is built from a list of measured and predicted phases of these elements, in the same method. Most of those were relaxed by a learned potential and then loosely by DFT, which in a few left the potential's cell as it was.", "In our tests the cohesive energies of Th to Cm missed by up to 1 eV per atom.", "A label such as U1 counts that element's sites, in the structure's order.", "The formation energy is relative to hcp Cd, α-U and O₂ molecules.", "Uranium has no stable isotope, so this crystal is radioactive.", "Where empty 5f levels set the gap, that in r²SCAN can be far narrower than a hybrid functional's, and we haven't tested it against measurement.", "With spin–orbit coupling a gap in r²SCAN is usually too narrow, so it needn't be nearer the real one than the gap without."], "values": {"formation_energy_eV_per_atom": -2.08, "energy_above_hull_meV_per_atom": 17, "cohesive_energy_eV_per_atom": 4.65, "band_gap_eV": 2.05, "gap_is_direct": true, "least_direct_gap_eV": 2.05, "density_g_per_cm3": 7.68, "volume_Å3_per_atom": 14.52, "magnetic_order": "none", "formation_energy_with_spin_orbit_eV_per_atom": -2.105, "band_gap_with_spin_orbit_eV": 1.84, "least_direct_gap_with_spin_orbit_eV": 1.84, "dimensions_of_bonding": 3, "is_polar": false, "nearest_neighbours_Å": {"U–O": 2.09, "Cd–O": 2.22}, "neighbours": {"Cd": "6 O at 2.22 to 2.44 Å", "U1": "6 O at 2.09 Å [UO₆ octahedron, angles 87 to 93°]", "U2": "6 O at 2.09 Å [UO₆ octahedron, angles 86 to 94°]", "O1": "1 U at 2.09 Å and 3 Cd (1 at 2.23, 1 at 2.33 and 1 at 2.42 Å)", "O2": "1 U at 2.09 Å and 3 Cd (1 at 2.22, 1 at 2.38 and 1 at 2.44 Å)"}, "shortest_distances_of_other_pairs_Å": {"Cd–U": 3.35, "Cd–Cd": 3.46}, "lowest_mixture_of_other_formulas": [{"formula": "CdUO4", "space_group": "Cmmm", "share_of_atoms": 0.6, "formation_energy_eV_per_atom": -2.658, "structure_is_from": "the Materials Project"}, {"formula": "CdO", "space_group": "Fm-3m", "share_of_atoms": 0.4, "formation_energy_eV_per_atom": -1.257, "structure_is_from": "the Materials Project"}], "energy_above_that_mixture_meV_per_atom": 17}, "structure": {"cell": {"a": 9.481, "c": 11.193}, "sites": [["Cd", "18f", 0.0399, 0.2691, 0.2098], ["U", "3a", 0, 0, 0], ["U", "3b", 0, 0, 0.5], ["O", "18f", 0.0212, 0.1842, 0.886], ["O", "18f", 0.0242, 0.198, 0.4006]], "relaxed_in": "r²SCAN", "before_relaxation": {"source": "a calculated one from the Alexandria database", "space_group": "R-3", "cell": {"a": 9.593, "c": 11.377}, "sites": [["Cd", "18f", 0.04, 0.2685, 0.2103], ["U", "3a", 0, 0, 0], ["U", "3b", 0, 0, 0.5], ["O", "18f", 0.0208, 0.1839, 0.8878], ["O", "18f", 0.0266, 0.1969, 0.4005]]}}, "notes_on_the_results": {"notes": ["Through its 6 O, Cd shares edges with 4 Cd and 2 U, and corners with 4 Cd (Cd–O–Cd 119 to 121°) and 2 U. Through its 6 O, each U shares edges with 6 Cd, and corners with 6 Cd.", "Another structure of this formula, one from the Materials Project in space group P2_1/c, lies 4 meV per atom below the crystal, which counts as a tie, and its volume is about 7% smaller.", "The relaxed crystal is itself among the listed phases, one from Alexandria.", "No moments survive from a start with parallel spins.", "The band gap is direct, at a point near k = (0.54, −0.12, 0.21). The conduction bands are as low at the zone-boundary point k = (0.5, 0, 0.5), to within 0.01 eV. Here k is in the reciprocal axes of the conventional cell."]}, "run_times": {"relaxation_and_ground_state": ["The learned potential PET-OMat, first guess at the structure, which DFT may not use (20 atoms): 12 s on 4 vCPUs (AMD EPYC).", "r²SCAN single point, 3 runs (20 atoms): from 5 s (3×3×3 k-mesh) to 14 s (128 k-points) on 4 vCPUs (AMD EPYC), summing to 29 s.", "r²SCAN relaxation (20 atoms, 32 k-points, 7 steps): 20 s on 16 vCPUs (AMD EPYC).", "r²SCAN single point with band energies, 3 runs (20 atoms, 32 k-points): from 7 s (bands at 56 k-points) to 8 s (bands at 63 k-points) on 16 vCPUs (AMD EPYC), summing to 22 s.", "r²SCAN+SOC single point with band energies, 2 runs (20 atoms, 3×3×3 k-mesh): 8 s (bands at 10 k-points) and 8 s (with a search for the band edges over many further k-points) on 16 vCPUs (AMD EPYC).", "Together these used 18 vCPU-minutes."]}}